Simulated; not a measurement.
{"property": "formation energy and charge levels of a defect in a 2D semiconductor or insulator", "host": "monolayer PtSe₂ (1T)", "formula": "PtSe2", "defect": "an adatom of Zr", "symbol": "Zr_ad", "series": ["Adatoms on monolayer PtSe₂, with what is put in changing", "Monolayers with Zr as an adatom, with the host changing"], "method": "Plane-wave PAW DFT in our DFT code, on a free-standing monolayer that repeats only in its plane, with no symmetry and no vibrations. r²SCAN+rVV10 made 123 rough relaxations in a cell of 36 sites at one k-point, from different sites, remade bonds, random moves and net spins, and from the lowest neutral shapes among 120 relaxations in a learned potential. The search had no starts from the learned potential PET-MAD. In 3,051 other cases its starts gave a neutral form over 0.1 eV (4% of a typical gap) below the other first starts' in 1.0%, and such a form of another defect in 2.4%. That test covered only neutral states. r²SCAN+rVV10 relaxed the lowest few at each charge in the main cell of 75 sites at Γ, and HSE06, which has no dispersion here, relaxed the lowest few of those, and each charge's shape at the next. r²SCAN+rVV10 also tried HSE06's lowest. rev-vdW-DF2 relaxed only r²SCAN+rVV10's lowest, or failing that HSE06's. Each of these three functionals has its own lattice, which is held. Forces were brought under 0.025 eV/Å. The charges from −2 to +2 were tried. The screened hybrid is a single point on HSE06's structure. It is r²SCAN with a share of exact exchange that follows the sheet's calculated screening, from 6% at short range to 100% at long range. Spin–orbit coupling is only in the values that name it, which are single points with any moment along the normal. Each listed charge's lowest state in the main cell was tested by our DFT code's search for lower electronic states. A charged cell is corrected to a lone defect by our own form of the dielectric-slab correction (after Komsa and others, Phys. Rev. X 4, 031044), with r²SCAN+rVV10's static polarisabilities and the far atoms' potentials.", "lab_check_and_known_error": "This kind missed its lab check for levels, sites and ionisation energies, and passed it for the type of doping. The levels were measured by tunnelling in Mo and W dichalcogenides on substrates, while these sheets are free, and are themselves uncertain by 0.1 to 0.35 eV. With spin–orbit shifts added, HSE06's one-electron levels missed 21 measured depths by 0.30 eV on average (14% of the gap, against a mark of 10%), mostly by being shallower, and ordered 87% of clearly different pairs rightly. Its charge transition levels missed 12 by 0.29 eV (15%), the screened hybrid's by 0.27 (14%), and both ordered only 55% rightly. HSE06 had the measured type of doping in 24 of 26 cases, and the site, shape or spin in 10 of 14, some of them measured on thicker crystals, and two hosts' ionisation energies missed by 3% on average. Before doubtful measurements were set aside those were 25 of 29, 10 of 15 and, for three hosts, 6%. No formation energy was checked against a measurement. In r²SCAN+rVV10, and mostly in Mo and W dichalcogenides, a cell about twice as large moved formation energies and levels by 0.02 eV on average (under 1% of the mean energy or gap), though a shallow carrier's can move by 0.2. In that functional VASP repeated 49 formation energies to 0.02 eV on average (0.7% of their mean size), and 99 levels to under 0.01 eV (0.3% of the gap). In 59 cases from across this kind, a search with three times the starts found an HSE06 state that was over 0.1 eV lower (4% of a typical gap) at 10 of 195 charges, by up to 0.85 eV, though at none in a Mo or W dichalcogenide.", "definitions": "A defect counts as named while its guests stay near their sites and no other atom leaves its own by most of a bond. Other defects of the same atoms, such as swaps, weren't searched in full. Charge transition levels are thermodynamic, between the lowest shapes and spins found at each charge, and include the weakly screened energy of charging a sheet in vacuum. Of the band gaps, only the screened hybrid's and G₀W₀'s have that energy too, so a level just beyond another method's edge (a negative depth) can be inside a free sheet's gap. The screened hybrid's depths can be a few tenths of an eV too large, as its gap is mostly wider than G₀W₀'s and lacks spin–orbit coupling. A substrate or a dielectric would narrow the gap, and make donors and acceptors shallower. A carrier spreads over the cell if its mean weight on the outer half of the atoms is over 60% of that on all. A charge that is only such a carrier isn't counted, and a method that doesn't hold a charge has no value for its levels. A defect that is positive at mid-gap acts as a donor, and one that is negative as an acceptor, while a neutral one may still be a deep trap. There two charges are given where a level lies within 0.1 eV, and a neutral defect's spread carrier counts as given up. The screening length is 2π times the in-plane polarisability. One-electron levels are Kohn–Sham eigenvalues above that method's valence band, aligned by the far atoms with no charge correction. They're among the ten bands on either side of the last filled one, less those that spread over the cell. Without spin or spin–orbit coupling each holds two electrons. HSE06's solid reservoirs have r²SCAN+rVV10's cells, which are scaled to its own minimum unless they hold layers, chains or molecules. In a limit that is rich in one of the host's elements, the monolayer sets the other's, and no further compound is considered. A method in which the monolayer is unstable against its elements has no such limits. Heights count from the bent sheet, and nearest atoms are in Å from the defect's middle, with z along the normal. Moments are Hirshfeld's. A small v is a vacancy.", "notes": ["HSE06 suits metals poorly, so its formation energies that rest on metallic Pt are less sure, though the levels don't rest on that. In HSE06, r²SCAN+rVV10 and rev-vdW-DF2 that metal has a cohesion of about 4.9, 6.1 and 5.9 eV an atom.", "In HSE06 and r²SCAN+rVV10 neutral Zr_ad is metastable, since the same atoms are lower as another defect, which is described at the end. No barrier between them was calculated, and no other neutral value is of that form.", "Zr_ad(+2) has another spin within 0.05 eV in HSE06, so its spin is undecided.", "Zr_ad(+2) fits the model of its charge poorly, so its correction is less sure.", "At the charge -1, r²SCAN+rVV10's lowest state has its carrier too far from the defect to count, and the one that would count has another shape than HSE06's, so that method's values and those of the runs that start from it are left out.", "In HSE06 the level to the charge -2 lies well inside the conduction band, and isn't listed."], "host_values": {"lattice_constants_Å": {"HSE06": [3.692], "r²SCAN+rVV10": [3.684], "rev-vdW-DF2": [3.719]}, "bonds_in_HSE06_Å": {"Pt–Se": [2.5]}, "band_gap_eV": {"HSE06": 1.98, "screened hybrid": 2.47, "r²SCAN+rVV10": 1.57, "rev-vdW-DF2": 1.3, "r²SCAN+rVV10 with spin–orbit coupling": 1.4, "G₀W₀ from r²SCAN, on HSE06's structure": 2.35}, "valence_band_from_the_vacuum_eV": {"HSE06": -6.13, "screened hybrid": -6.44, "r²SCAN+rVV10": -5.95, "rev-vdW-DF2": -5.86, "r²SCAN+rVV10 with spin–orbit coupling": -5.75}, "static_screening_length_in_r²SCAN+rVV10_Å": 45.9, "formation_energy_eV_per_formula_unit": {"HSE06": -1.55, "r²SCAN+rVV10": -1.06, "rev-vdW-DF2": -0.88}}, "formation_energy_when_neutral_eV": {"caution": "Some of these results are doubtful; see the notes after them.", "from hcp Zr": {"HSE06": -0.42, "r²SCAN+rVV10": -0.38, "rev-vdW-DF2": -0.26}, "notes_on_the_results": {"caution": ["In HSE06 the neutral adatom has moved one of the sheet's atoms 1.7 Å off its site, so this isn't a plain adatom's value. At the charge 0 the same atoms were 1.0 eV lower as another defect, in HSE06, which isn't counted."]}}, "energy_released_as_the_free_neutral_atom_joins_the_sheet_eV": {"HSE06": 6.12, "r²SCAN+rVV10": 6.34, "rev-vdW-DF2": 6.61}, "charge_with_the_Fermi_level_at_mid_gap": {"HSE06": "0", "screened hybrid": "0"}, "charges_stable_within_the_gap": {"HSE06": [1, 0, -1], "screened hybrid": [1, 0, -1]}, "charge_transition_levels": [{"transition": "(+2/+1)", "from_the_vacuum_eV": {"HSE06": -6.57, "screened hybrid": -6.56, "r²SCAN+rVV10": -6.53, "rev-vdW-DF2": -6.53, "r²SCAN+rVV10 with spin–orbit coupling": -6.53}, "above_the_valence_band_eV": {"HSE06": -0.44, "screened hybrid": -0.11, "r²SCAN+rVV10": -0.58, "rev-vdW-DF2": -0.67, "r²SCAN+rVV10 with spin–orbit coupling": -0.78}, "below_the_conduction_band_eV": {"HSE06": 2.42, "screened hybrid": 2.59, "r²SCAN+rVV10": 2.16, "rev-vdW-DF2": 1.97, "r²SCAN+rVV10 with spin–orbit coupling": 2.18}}, {"transition": "(+1/0)", "caution": "Some of these results are doubtful; see the notes after them.", "from_the_vacuum_eV": {"HSE06": -5.94, "screened hybrid": -5.92, "r²SCAN+rVV10": -5.86, "rev-vdW-DF2": -5.82, "r²SCAN+rVV10 with spin–orbit coupling": -5.82}, "above_the_valence_band_eV": {"HSE06": 0.19, "screened hybrid": 0.53, "r²SCAN+rVV10": 0.09, "rev-vdW-DF2": 0.05, "r²SCAN+rVV10 with spin–orbit coupling": -0.07}, "below_the_conduction_band_eV": {"HSE06": 1.79, "screened hybrid": 1.95, "r²SCAN+rVV10": 1.48, "rev-vdW-DF2": 1.26, "r²SCAN+rVV10 with spin–orbit coupling": 1.46}, "notes_on_the_results": {"caution": ["In HSE06 the neutral adatom has moved one of the sheet's atoms 1.7 Å off its site, so this isn't a plain adatom's value. At the charge 0 the same atoms were 1.0 eV lower as another defect, in HSE06, which isn't counted."]}}, {"transition": "(0/-1)", "caution": "Some of these results are doubtful; see the notes after them.", "from_the_vacuum_eV": {"HSE06": -4.3, "screened hybrid": -4.32}, "above_the_valence_band_eV": {"HSE06": 1.83, "screened hybrid": 2.12}, "below_the_conduction_band_eV": {"HSE06": 0.15, "screened hybrid": 0.35}, "notes_on_the_results": {"caution": ["In HSE06 the neutral adatom has moved one of the sheet's atoms 1.7 Å off its site, so this isn't a plain adatom's value. At the charge 0 the same atoms were 1.0 eV lower as another defect, in HSE06, which isn't counted. At the charge -1 the same atoms were 0.8 eV lower as another defect, in r²SCAN+rVV10's rough search, which isn't counted."]}}], "agreement_of_the_methods": "HSE06, r²SCAN+rVV10 and rev-vdW-DF2 agree on the sign of the formation energy from the elements, and span 0.16 eV, or 38% of the largest. HSE06 and screened hybrid agree on its charge at mid-gap. From the vacuum, the 4 functionals' (+2/+1) levels span 0.04 eV, or 2% of HSE06's gap. From the vacuum, the 4 functionals' (+1/0) levels span 0.12 eV, or 6% of HSE06's gap. From the vacuum, the 2 functionals' (0/-1) levels span 0.02 eV, or 1% of HSE06's gap.", "states": [{"charge": 2, "method": "HSE06", "net_spin_μB": 2, "structure": "One Se lies 1.28 Å outwards and 0.89 Å sideways from a site of Se, with 1 Zr at 2.45 Å and 1 Pt at 2.62 Å. From it, that site's other neighbours are 2 Pt at 3.91 Å. One Zr lies 0.21 Å outwards and 1.29 Å sideways from a site of Se, with 4 Se at 2.45, 2.71 (×2) and 2.90 Å and 4 Pt at 2.59 (×2), 3.30 and 3.64 Å. The sheet bends by 0.2 Å across the cell.", "largest_moments_μB": ["Se 0.40", "Se 0.40", "Pt 0.17", "Pt 0.17", "Zr 0.16", "Se 0.07", "Se 0.07"], "Bader_charges_e": ["Se -0.62", "Zr +1.93"], "one_electron_levels_in_the_gap_eV": {"HSE06": ["1.67: up, empty, 55% on Se, 34% on Pt, 11% on Zr", "0.71: down, empty, 62% on Se, 27% on Pt, 11% on Zr", "0.84: down, empty, 67% on Se, 27% on Pt, 6% on Zr", "1.70: down, empty, 55% on Se, 34% on Pt, 10% on Zr"], "r²SCAN+rVV10 with spin–orbit coupling": ["0.21: empty", "0.32: empty", "1.08 (×2): empty", "1.33: empty", "1.37 (×2): empty"]}, "charge_correction_eV": 2.94, "nearest_atoms": ["Se -0.88 0.51 2.71", "Zr 1.00 -0.58 1.60", "Pt -1.97 1.14 0.41", "Pt 1.81 1.28 -0.01", "Pt -0.21 -2.21 -0.01", "Se 3.62 0.11 1.47", "Se 1.71 -3.20 1.47", "Se 1.67 -0.97 -1.20", "Se -1.96 -0.93 -1.04", "Se -0.18 2.16 -1.05", "Pt 3.55 -2.05 0.11", "Se -2.00 3.38 1.49", "Se -3.93 0.04 1.49", "Se 1.78 3.31 1.35", "Se -1.98 -3.21 1.35"], "next_states_found": [{"higher_by_eV": {"HSE06": 0.0}, "net_spin_μB": 0, "structure": "One Se lies 1.27 Å outwards and 0.88 Å sideways from a site of Se, with 1 Zr at 2.45 Å and 1 Pt at 2.62 Å. From it, that site's other neighbours are 2 Pt at 3.89 Å. One Zr lies 0.22 Å outwards and 1.31 Å sideways from a site of Se, with 4 Se at 2.45, 2.71 (×2) and 2.90 Å and 4 Pt at 2.59 (×2), 3.28 and 3.65 Å. The sheet bends by 0.2 Å across the cell. Its moments are opposed (a broken-symmetry state), so this isn't a true gap between multiplets."}, {"higher_by_eV": {"HSE06": 0.04}, "net_spin_μB": 0, "structure": "One Se lies 0.62 Å outwards and 0.92 Å sideways from a site of Se, with 1 Zr at 2.53 Å and 2 Pt at 2.54 and 2.59 Å. From it, that site's other neighbours are 1 Pt at 3.80 Å. One Zr lies 0.37 Å beyond the sheet's outer plane of atoms, in a hollow, with 4 Se at 2.53, 2.55, 2.62 and 2.73 Å and 3 Pt at 2.58, 2.77 and 2.98 Å. The sheet bends by 0.3 Å across the cell."}]}, {"charge": 1, "method": "HSE06", "net_spin_μB": 1, "structure": "One Se lies 1.31 Å outwards and 0.95 Å sideways from a site of Se, with 1 Zr at 2.45 Å and 1 Pt at 2.62 Å. From it, that site's other neighbours are 2 Pt at 3.96 Å. One Zr lies 0.21 Å outwards and 1.22 Å sideways from a site of Se, with 4 Se at 2.45, 2.73, 2.78 and 2.95 Å and 4 Pt at 2.53, 2.60, 3.39 and 3.58 Å. The sheet bends by 0.2 Å across the cell.", "largest_moments_μB": ["Se 0.40", "Pt 0.16", "Zr 0.07", "Se 0.05", "Se 0.05"], "Bader_charges_e": ["Se -0.66", "Zr +1.92"], "one_electron_levels_in_the_gap_eV": {"HSE06": ["0.34: up, filled, 72% on Se, 22% on Pt, 7% on Zr", "1.74: up, empty, 56% on Se, 35% on Pt, 9% on Zr", "0.35: down, filled, 71% on Se, 21% on Pt, 7% on Zr", "0.78: down, empty, 66% on Se, 26% on Pt, 8% on Zr", "1.75: down, empty, 56% on Se, 35% on Pt, 9% on Zr"], "r²SCAN+rVV10 with spin–orbit coupling": ["0.10: filled", "0.19: filled", "0.31: empty", "1.14 (×2): empty", "1.39: empty"]}, "charge_correction_eV": 0.76, "nearest_atoms": ["Se -0.89 0.53 2.73", "Zr 0.99 -0.55 1.58", "Pt -1.96 1.10 0.41", "Pt 1.87 1.18 -0.04", "Pt -0.17 -2.24 -0.01", "Se 3.65 0.02 1.43", "Se 1.73 -3.23 1.43", "Se 1.70 -1.05 -1.24", "Se -0.15 2.08 -1.03", "Se -1.95 -0.97 -1.05", "Se -1.96 3.34 1.48", "Se -3.92 -0.01 1.49", "Pt 3.58 -2.12 0.07", "Se -1.95 -3.23 1.35", "Se 1.85 3.24 1.31"], "next_states_found": [{"higher_by_eV": {"HSE06": 0.37}, "net_spin_μB": 1, "structure": "One Se lies 0.56 Å outwards and 0.83 Å sideways from a site of Se, with 2 Pt at 2.52 and 2.56 Å and 1 Zr at 2.57 Å. From it, that site's other neighbours are 1 Pt at 3.67 Å. One Zr lies 0.33 Å beyond the sheet's outer plane of atoms, in line with a site of Se on the sheet's far side along the normal, with 4 Se at 2.56 (×2), 2.62 and 2.66 Å and 3 Pt at 2.65, 2.77 and 2.89 Å. Of the host's atoms, these have drawn apart: Pt–Se from 2.50 to 3.33 Å. The sheet bends by 0.4 Å across the cell."}]}, {"charge": 0, "method": "HSE06", "net_spin_μB": 0, "structure": "One Se lies 1.35 Å outwards and 1.01 Å sideways from a site of Se, with 1 Zr at 2.45 Å and 1 Pt at 2.64 Å. From it, that site's other neighbours are 2 Pt at 4.03 Å. One Zr lies 0.21 Å outwards and 1.12 Å sideways from a site of Se, with 4 Se at 2.45, 2.82 (×2) and 3.01 Å and 4 Pt at 2.54 (×2) and 3.50 (×2) Å. The sheet bends by 0.1 Å across the cell.", "Bader_charges_e": ["Se -0.70", "Zr +1.91"], "one_electron_levels_in_the_gap_eV": {"HSE06": ["0.36 (×2): filled, 72% on Se, 21% on Pt, 7% on Zr"], "r²SCAN+rVV10 with spin–orbit coupling": ["0.22 (×2): filled", "0.30 (×2): filled"]}, "nearest_atoms": ["Se -0.90 0.52 2.77", "Zr 0.94 -0.54 1.56", "Pt -1.92 1.11 0.41", "Pt 1.91 1.16 -0.04", "Pt -0.05 -2.23 -0.04", "Se 3.69 0.00 1.38", "Se 1.84 -3.20 1.38", "Se 1.78 -1.03 -1.29", "Se -1.86 -0.95 -1.03", "Se -0.11 2.09 -1.03", "Se -1.92 3.35 1.49", "Se -3.86 -0.01 1.49", "Pt 3.66 -2.11 0.01", "Se 1.89 3.22 1.32", "Se -1.84 -3.24 1.32"]}, {"charge": -1, "method": "HSE06", "net_spin_μB": 1, "structure": "One Se lies 1.40 Å outwards and 1.06 Å sideways from a site of Se, with 1 Zr at 2.46 Å and 1 Pt at 2.64 Å. From it, that site's other neighbours are 2 Pt at 4.05 and 4.12 Å. One Zr lies 0.22 Å outwards and 1.08 Å sideways from a site of Se, with 4 Se at 2.46, 2.67, 2.86 and 3.01 Å and 4 Pt at 2.54 (×2), 3.46 and 3.52 Å. Of the host's atoms, these have drawn apart: Pt–Se from 2.50 to 2.99 Å. The sheet bends by 0.2 Å across the cell.", "largest_moments_μB": ["Pt 0.38", "Se 0.31"], "Bader_charges_e": ["Se -0.75", "Zr +1.91"], "one_electron_levels_in_the_gap_eV": {"HSE06": ["0.36: up, filled, 73% on Se, 21% on Pt, 6% on Zr", "0.41: up, filled, 67% on Se, 25% on Pt, 8% on Zr", "0.36: down, filled, 73% on Se, 21% on Pt, 6% on Zr", "0.46: down, filled, 67% on Se, 24% on Pt, 9% on Zr"]}, "charge_correction_eV": 0.74, "nearest_atoms": ["Se -0.90 0.57 2.89", "Zr 0.90 -0.57 1.65", "Pt -1.90 1.11 0.50", "Pt -0.04 -2.26 0.01", "Pt 1.95 1.14 0.07", "Se 3.54 -0.13 1.65", "Se 1.82 -3.26 1.43", "Se 1.81 -1.03 -1.18", "Se -0.06 2.06 -0.93", "Se -1.83 -0.94 -0.96", "Se -1.89 3.36 1.56", "Se -3.85 -0.04 1.55", "Pt 3.66 -2.14 0.12", "Se 1.95 3.23 1.38", "Se -1.84 -3.27 1.35"], "next_states_found": [{"higher_by_eV": {"HSE06": 0.56}, "net_spin_μB": 1, "structure": "One Zr lies 0.26 Å beyond the sheet's outer plane of atoms, in line with a site of Se on the sheet's far side along the normal, with 4 Se at 2.59 (×2), 2.62 and 2.64 Å and 3 Pt at 2.65, 2.70 and 2.85 Å. Of the host's atoms, these have drawn apart: Pt–Se from 2.50 to 3.09 Å and Pt–Se from 2.50 to 3.51 Å (×2). The sheet bends by 0.2 Å across the cell."}]}], "lowest_neutral_shapes_of_the_search": [{"method": "r²SCAN+rVV10, roughly, in the small cell", "above_the_lowest_eV": 0.0, "net_spin_μB": 0, "structure": "One Se lies 1.35 Å outwards and 1.03 Å sideways from a site of Se, with 1 Zr at 2.45 Å and 1 Pt at 2.67 Å. From it, that site's other neighbours are 2 Pt at 4.04 Å. One Zr lies 0.19 Å outwards and 1.10 Å sideways from a site of Se, with 4 Se at 2.45, 2.81 (×2) and 3.07 Å and 4 Pt at 2.53 (×2) and 3.50 (×2) Å."}, {"method": "r²SCAN+rVV10, roughly, in the small cell", "above_the_lowest_eV": 0.97, "net_spin_μB": 0, "structure": "One Zr lies 0.29 Å beyond the sheet's outer plane of atoms, in line with a site of Se on the sheet's far side along the normal, with 4 Se at 2.54, 2.60 (×2) and 2.66 Å and 3 Pt at 2.73 (×2) and 2.77 Å. Of the host's atoms, these have drawn apart: Pt–Se from 2.51 to 3.54 Å and Pt–Se from 2.51 to 3.55 Å."}, {"method": "r²SCAN+rVV10, roughly, in the small cell", "above_the_lowest_eV": 1.19, "net_spin_μB": 2, "structure": "One Zr lies 0.29 Å beyond the sheet's outer plane of atoms, in line with a site of Se on the sheet's far side along the normal, with 4 Se at 2.58 (×2), 2.60 and 2.65 Å and 3 Pt at 2.65, 2.76 and 2.85 Å. Of the host's atoms, these have drawn apart: Pt–Se from 2.51 to 3.18 Å, Pt–Se from 2.51 to 3.21 Å and Pt–Se from 2.51 to 3.58 Å. The sheet bends by 0.2 Å across the cell."}, {"method": "r²SCAN+rVV10, roughly, in the small cell", "above_the_lowest_eV": 1.99, "net_spin_μB": 2, "structure": "One Zr lies 1.08 Å beyond the sheet's outer plane of atoms, in a hollow, with 3 Se at 2.50 and 2.63 (×2) Å and 1 Pt at 2.51 Å. Of the host's atoms, these have drawn apart: Pt–Se from 2.51 to 3.57 Å."}], "the_same_neutral_atoms_as_another_defect": {"lower_by_eV": {"HSE06": 1.04, "r²SCAN+rVV10": 0.99}, "method": "HSE06", "net_spin_μB": 0, "structure": "One Pt lies 1.95 Å along the normal and 0.82 Å sideways from a site of Pt, with 2 Se at 2.38 Å and 1 Zr at 2.50 Å. From it, that site's other neighbours are 4 Se at 3.28, 3.52 and 4.54 (×2) Å. One Zr lies 0.22 Å along the normal and 0.38 Å sideways from a site of Pt, with 3 Pt at 2.50 and 3.38 (×2) Å and 6 Se at 2.59 (×2), 2.63, 2.76 and 3.41 (×2) Å."}, "run_times": ["r²SCAN+rVV10 single point in our DFT code (36 atoms): 16 s on 4 vCPUs (AMD EPYC).", "r²SCAN+rVV10 rough relaxations of the search, up to eight in turn, in our DFT code, 26 runs (37 atoms): 88 to 5,201 s each on 4 vCPUs (AMD EPYC 9755).", "relaxations with a learned potential, and not DFT (37 atoms): 10 s on one shared H100.", "r²SCAN+rVV10 single point in our DFT code, 7 runs (75 to 76 atoms): 33 to 204 s each on 16 vCPUs (AMD EPYC, AMD EPYC 9755).", "r²SCAN+rVV10 relaxation in our DFT code, 21 runs (76 atoms): 127 to 386 s each on 16 vCPUs (AMD EPYC 9755, Intel Xeon 6975P-C).", "HSE06 single point in our DFT code (75 atoms): 15 s on one H200.", "HSE06 relaxation in our DFT code, 18 runs (76 atoms): 11 to 45 s each on one H100.", "r²SCAN+rVV10 search for a lower electronic state in our DFT code, 6 runs (76 atoms): 330 to 464 s each on 16 vCPUs (AMD EPYC 9755).", "HSE06 search for a lower electronic state in our DFT code, 7 runs (76 atoms): 26 to 43 s each on one H100.", "screened hybrid single point in our DFT code (75 atoms): 23 s on one H200.", "screened hybrid single point with a search for a lower electronic state in our DFT code, 5 runs (76 atoms): 39 to 93 s each on one H100.", "rev-vdW-DF2 single point in our DFT code (75 atoms): 21 s on 16 vCPUs (AMD EPYC).", "rev-vdW-DF2 relaxation with a search for a lower electronic state in our DFT code, 5 runs (76 atoms): 96 to 251 s each on 16 vCPUs (AMD EPYC 9755).", "r²SCAN+rVV10 spin–orbit single point in our DFT code (75 atoms): 12 s on one H100.", "r²SCAN+rVV10 spin–orbit single point with a search for a lower electronic state in our DFT code, 5 runs (76 atoms): 18 to 54 s each on one H100."]}